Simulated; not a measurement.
{"formula": "Mg2CuAg", "space_group": "P4/mmm", "property": "relaxed structure and formation energy", "method": {"name": "r²SCAN", "program": "dft", "known_error": "On alloys and other crystals with few anions or none in our tests, it missed measured formation enthalpies by 0.05 eV per atom and volumes by 1.5% on average. Its competing phases and elements may have used any of our builds. Put on one zero, their energies agreed within 0.13 meV per atom in nine of ten, but about one magnetic run in fifty ended in another state."}, "notes": ["A learned potential took the relaxation's first steps, and DFT finished it. No distortion of lower symmetry was looked for, except any that an order of spins or orbitals brings, so the crystal may be unstable against one.", "The hull is built from a list of measured and predicted phases of these elements, in the same method. Most of those were relaxed by a learned potential and then loosely by DFT, which in a few left the potential's cell as it was.", "In our tests the cohesive energies of 22 transition metals missed by 0.4 eV per atom on average, and a compound carries its elements' errors in proportion.", "The states at the Fermi level are averaged over about 0.1 eV.", "The formation energy is relative to hcp Mg, fcc Cu and fcc Ag."], "values": {"formation_energy_eV_per_atom": -0.13, "energy_above_hull_meV_per_atom": 30, "cohesive_energy_eV_per_atom": 2.68, "band_gap_eV": 0.0, "states_at_fermi_level_per_eV_per_atom": 0.27, "unenhanced_sommerfeld_coefficient_mJ_per_K2_per_mol_of_atoms": 0.64, "density_g_per_cm3": 5.5, "volume_Å3_per_atom": 16.61, "magnetic_order": "none", "dimensions_of_bonding": 3, "is_polar": false, "nearest_neighbours_Å": {"Mg–Cu": 2.72, "Mg–Ag": 2.85}, "neighbours": {"Mg": "4 Cu at 2.72 Å, 4 Ag at 2.85 Å and 5 Mg (1 at 3.05 and 4 at 3.19 Å)", "Cu": "8 Mg at 2.72 Å, 4 Cu at 3.19 Å and 2 Ag at 3.27 Å", "Ag": "8 Mg at 2.85 Å, 4 Ag at 3.19 Å and 2 Cu at 3.27 Å"}, "lowest_mixture_of_other_formulas": [{"formula": "MgAg", "space_group": "Pm-3m", "share_of_atoms": 0.5, "formation_energy_eV_per_atom": -0.211, "structure_is_from": "the Materials Project"}, {"formula": "MgCu2", "space_group": "Fd-3m", "share_of_atoms": 0.25, "formation_energy_eV_per_atom": -0.126, "structure_is_from": "the Materials Project"}, {"formula": "Mg2Cu", "space_group": "Fddd", "share_of_atoms": 0.25, "formation_energy_eV_per_atom": -0.095, "structure_is_from": "the Materials Project"}], "energy_above_that_mixture_meV_per_atom": 30}, "structure": {"cell": {"a": 3.187, "c": 6.54}, "sites": [["Mg", "2g", 0, 0, 0.2329], ["Cu", "1c", 0.5, 0.5, 0], ["Ag", "1d", 0.5, 0.5, 0.5]], "relaxed_in": "r²SCAN", "before_relaxation": {"source": "a calculated one, made by putting other elements into a structure from the Materials Project or the Crystallography Open Database and relaxing it with the learned potential PET-OMat", "space_group": "P4/mmm", "cell": {"a": 3.205, "c": 6.622}, "sites": [["Mg", "2g", 0, 0, 0.2321], ["Cu", "1c", 0.5, 0.5, 0], ["Ag", "1d", 0.5, 0.5, 0.5]]}}, "notes_on_the_results": {"notes": ["Another structure of this formula, one built by analogy with a form of Mg₂AgAu, in space group Fm-3m, lies 13 meV per atom above the crystal.", "No lower state came from starting with parallel spins."]}, "run_times": {"relaxation_and_ground_state": ["The learned potential PET-MAD, first guess at the structure, which DFT may not use (4 atoms): 18 s on 4 vCPUs (AMD EPYC).", "r²SCAN single point, 4 runs (4 atoms): from 5 s (486 k-points, light settings) to 12 s (486 k-points, spin-polarised, light settings) on 4 vCPUs (AMD EPYC), summing to 32 s.", "r²SCAN relaxation (4 atoms, 512 k-points, 4 steps): 10 s on 4 vCPUs (AMD EPYC).", "r²SCAN relaxation (4 atoms, 3,150 k-points, 6 steps): 12 s on 16 vCPUs (AMD EPYC).", "r²SCAN single point with band energies (4 atoms, 648 k-points, bands at 288 k-points): 11 s on 4 vCPUs (AMD EPYC).", "Together these used 7.9 vCPU-minutes."]}}